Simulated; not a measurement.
{"property": "core-level binding energies and their shifts (XPS)", "surface": "Ge(100)-(2×1), with one SH and one H on each dimer, and every SH on the same side of the row", "species": "What this step leaves on the surface.", "step": "First ligand exchange, on Ge(100)-(2×1), with one SH and one H on each dimer, and every SH on the same side of the row: HfCl₄ binds at S–H and loses Cl as HCl", "equation": "S–H* + HfCl₄ → S–HfCl₃* + HCl", "notation": "A star marks what is bound to the surface.", "molecules": ["HfCl₄, hafnium tetrachloride", "HCl, hydrogen chloride"], "structure_from": "r²SCAN+rVV10 in our DFT code relaxed it, after a search with a learned potential. In that functional the step's energy is +0.06 eV, where a negative one is downhill. That doesn't show that the step occurs, and the product may have lower forms.", "series": ["Core levels after a step on several surfaces: HfCl₄ binds at X–H and loses Cl as HCl, changing the surface", "Core levels after a step on Ge(100)-(2×1), with one SH and one H on each dimer, and every SH on the same side of the row: MCl₄ binds at S–H and loses Cl as HCl, changing the central atom M", "Core levels after a step on Ge(100)-(2×1), with one SH and one H on each dimer, and every SH on the same side of the row: HfL₄ binds at S–H and loses L as HL, changing the ligand L"], "slab": "The slab was cut from the bulk crystal, with 7 atomic layers and an H-capped back. The lowest 2 layers and their H are held. The best arrangements from annealing with the learned potential PET-MAD-S were at most 0.01 eV lower in DFT. Here its cell has 56 Ge, 4 S, 23 H, Hf and 3 Cl in all, on 1.28 nm², which makes 0.78 of the added species per nm².", "definition": "A binding energy is the energy that takes one electron out of that atom's core shell, with the other electrons relaxed and the nuclei held, as in the main line of an X-ray photoelectron spectrum (XPS). It counts from the clean face's vacuum level, with the substrate's own lines held where they are on the clean face, as spectra are aligned in practice. A measured spectrum counts from the sample's Fermi level, and so lies several eV lower, so it's the distances between the lines here, the substrate's included, that compare with one. A shift is this line less the other, so that a positive one is a higher binding energy. Its initial-state part is the change in the depth of the shell's Kohn–Sham level without a hole, and its final-state part is the rest, which is negative where the hole is better screened. Satellites, multiplets and vibrations are left out.", "method": "Plane-wave PAW DFT in VASP 6.6.1, in r²SCAN, HSE06 and PBEsol, all on that one structure, with a cutoff of 450 eV, real-space projectors, Gaussian smearing of 0.05 eV, a shifted 2×2 mesh, and the Coulomb kernel cut off across the vacuum. The PAW files are Ge_d, S_GW, H, Hf_sv_GW and Cl_GW. Each energy is the difference of two self-consistent total energies, with and without the hole (ΔSCF). The hole is spherical and has no spin, and the rest of the core is frozen. The runs have no spin. The electron leaves the slab. Our own classical correction turns the thin slab, with a hole in every cell, into a thick solid with one hole. It treats the hole as a charge in a layered dielectric (after Komsa and Pasquarello, Phys. Rev. Lett. 110, 095505, 2013), whose permittivity is the slab's own answer to a field in r²SCAN. With a hole the bands' fillings are held, with few or no empty bands, so VASP's warnings of too few bands and of their order are expected. The energy is minimised until a step gains under 3 meV, or for at most 16 steps (twice, if those still gain over 30), in PBEsol from the ground state's orbitals, and then in each other functional from the last one's. That aims at the state which grows out of the ground state, though where the hole pulls an empty level down, electrons can drift into it. Ge's 3d shell is in the valence, so a hole in its 3p shell stands in for one in 3d. HSE06 took one point of that mesh, plus r²SCAN's change from there to the whole mesh. Charges are Bader's, from critic2, and count the hole's own. They're only a rough guide to a shift, since a hole makes its atom's basin swell, and the border between two atoms of one element moves easily. So a species' gain of Bader electrons overstates what the hole draws from the slab, most of all where its atom is bonded to the surface. A bond here is a distance within about 0.4 Å of the sum of two covalent radii.", "scale": "The calculation gives only differences, so each functional is made to match one measured line of each element, which no shift depends on: Hf 4f7/2 at 14.2 eV from the Fermi level in hafnium (as given by the X-Ray Data Booklet), with HSE06 made to match r²SCAN on HfCl4 gas instead; Cl 2p3/2 at 207.39 eV in HCl gas (as given by Beach, 1985); S 2p3/2 at 170.2 eV in H2S gas (as given by Jolly, 1980); Ge 3d5/2 at 36.85 eV in GeH4 gas (our estimate from the unresolved doublet's 36.9 eV in Perry and Jolly, 1973, on a later calibration). ", "known_errors": "Our lab check was on bare and ended faces of Si, Ge, diamond and SiC, small organic molecules on Si and Ge, and bare III–V faces. r²SCAN missed 31 measured shifts between two lines of one element in one sample by 0.12 eV on average, or 25% of their mean size (HSE06 by 0.12 eV and PBEsol by 0.14 eV), and by 0.6 at most, and had the right sign in 24 of the 25 of 0.2 eV or more. It missed 6 distances between lines of unlike elements by 0.17 eV on average, or 0.06% (HSE06 by 0.16 eV and PBEsol by 0.24 eV), and by 0.3 at most. In a change of those from one species or surface to another it missed by 0.23 eV, or 25% of the changes' mean size. That met our own marks. It had no case like this one, with such a species on this sort of substrate, so these values' errors may be larger. A transition metal's own line in a compound is less sure: r²SCAN missed 6 measured shifts of Ti, Cr, Fe and Co between gases by 0.45 eV on average, or 18% (HSE06 by 0.30 eV). The scale of Hf is set in a metallic crystal, and carries over to other materials less well. On such scales r²SCAN's binding energies of gases were off from measurements by -0.1 to +0.1 eV for Sn, -1.2 to -0.3 eV for Ti, -1.1 to -0.3 eV for Cr, +0.3 to +0.4 eV for Fe and +0.2 to +0.9 eV for Co (at most 0.3%), and no other element was tested. A distance between such a line and another element's has that error too, and shifts between like compounds should be surer. On the molecules by which we chose the PAW files, r²SCAN's shifts differed on average from those of all-electron PySCF, whose whole core relaxes, by 0.04 eV for Hf (2%; 3 molecules; 0.25 eV in the final-state part alone), 0.09 eV for Cl (3%; 7 molecules; 0.03 eV in the final-state part alone), 0.29 eV for S (6%; 6 molecules; 0.05 eV in the final-state part alone) and 0.04 eV for Ge (1%; 5 molecules; 0.10 eV in the final-state part alone). In tests on a few insulators and semiconductors, a line moved by 0.03 eV on average and 0.16 at most with the holes twice as far apart, at the same coverage (21 holes, in PBEsol); by 0.03 eV on average and 0.10 at most with a thicker slab (9 holes, in PBEsol); by 0.01 eV on average and 0.08 at most with a finer k-mesh (15 holes, in PBEsol); by 0.03 eV on average and 0.13 at most with a cutoff of 600 eV and exact projectors (9 holes, in r²SCAN). No shift of a surface species from a free molecule was checked against measurements, and such a one also has the error of the face's vacuum level. The lines are for this coverage, and include the field of the species in the other cells. In three PBEsol tests outside metals, a quarter of the coverage moved a line by 0.14 to 0.37 eV, or 14 to 27% of the species' change to the vacuum level. A line also depends on its structure: bonds 0.02 Å shorter moved one molecule's Hf 4f by 0.22 eV.", "substrate": {"about": "Its own lines are of a hole on one atom near the clean slab's middle, which is only 6 Å under its outermost atoms, moved by their initial-state shifts to the mean of that element's atoms there.", "binding_energy_eV": {"Ge 3d5/2": {"r²SCAN": 34.16, "HSE06": 34.25, "PBEsol": 34.18}}, "standard_deviation_of_those_atoms'_levels_in_r²SCAN_eV": {"Ge": 0.11}, "electronic_permittivity_in_the_slab's_middle_in_r²SCAN": 14.5, "change_of_the_vacuum_level_from_the_clean_face's_in_r²SCAN_eV": 0.25}, "lines": [{"line": "Hf 4f7/2", "atom": "Hf1", "which_is": "Hf in Cl3Hf, bonded to 3 Cl, and to 2 S of the surface", "atoms_like_it_with_itself": 1, "bond_lengths_ang": {"Cl": [2.3, 2.38, 2.39], "surface S": [2.42, 2.69]}, "height_over_the_clean_face's_outermost_heavy_atom_ang": 0.7, "doubt": "Its energy was slow to settle, probably as electrons drifted into a level that the hole pulls down. So every functional's value may include some or all of that transfer, and a measured line may be split, or lie higher. ", "binding_energy_eV": {"r²SCAN": 21.75, "HSE06": 21.75, "PBEsol": 21.33}, "shifts": [{"from": "free HfCl4's Hf bonded to 4 Cl", "eV": {"r²SCAN": -2.52, "HSE06": -2.52, "PBEsol": -2.56}, "initial-state_part_in_r²SCAN_eV": -0.52, "final-state_part_in_r²SCAN_eV": -2.0}], "in_r²SCAN": {"bader_charge_without_and_with_the_hole_e": [2.26, 2.16], "species'_gain_of_bader_electrons_with_the_hole": 0.6, "correction_for_the_hole's_images_already_included_eV": 2.74}}, {"line": "Cl 2p3/2", "atom": "Cl2", "which_is": "Cl in Cl3Hf, bonded to Hf", "atoms_like_it_with_itself": 2, "bond_lengths_ang": {"Hf": [2.38]}, "height_over_the_clean_face's_outermost_heavy_atom_ang": 0.7, "binding_energy_eV": {"r²SCAN": 203.58, "HSE06": 203.59, "PBEsol": 203.58}, "shifts": [{"from": "free HfCl4's Cl bonded to Hf", "eV": {"r²SCAN": -2.55, "HSE06": -2.56, "PBEsol": -2.56}, "initial-state_part_in_r²SCAN_eV": -0.76, "final-state_part_in_r²SCAN_eV": -1.79}], "in_r²SCAN": {"bader_charge_without_and_with_the_hole_e": [-0.64, 0.04], "species'_gain_of_bader_electrons_with_the_hole": 0.23, "correction_for_the_hole's_images_already_included_eV": 2.78}}, {"line": "Cl 2p3/2", "atom": "Cl3", "which_is": "Cl in Cl3Hf, bonded to Hf", "atoms_like_it_with_itself": 1, "bond_lengths_ang": {"Hf": [2.3]}, "height_over_the_clean_face's_outermost_heavy_atom_ang": 2.9, "binding_energy_eV": {"r²SCAN": 204.35, "HSE06": 204.36, "PBEsol": 204.32}, "shifts": [{"from": "free HfCl4's Cl bonded to Hf", "eV": {"r²SCAN": -1.78, "HSE06": -1.79, "PBEsol": -1.81}, "initial-state_part_in_r²SCAN_eV": -0.32, "final-state_part_in_r²SCAN_eV": -1.46}], "in_r²SCAN": {"bader_charge_without_and_with_the_hole_e": [-0.57, 0.12], "species'_gain_of_bader_electrons_with_the_hole": 0.27, "correction_for_the_hole's_images_already_included_eV": 3.11}}, {"line": "S 2p3/2", "atom": "S4", "which_is": "surface S bonded to H and Ge, and to Hf of the species", "atoms_like_it_with_itself": 1, "bond_lengths_ang": {"H": [1.35], "Ge": [2.33], "species Hf": [2.69]}, "height_over_the_clean_face's_outermost_heavy_atom_ang": 0.0, "binding_energy_eV": {"r²SCAN": 167.95, "HSE06": 168.0, "PBEsol": 167.89}, "in_r²SCAN": {"bader_charge_without_and_with_the_hole_e": [-0.39, -0.32], "correction_for_the_hole's_images_already_included_eV": 2.59}}, {"line": "S 2p3/2", "atom": "S5", "which_is": "surface S bonded to Ge, and to Hf of the species", "atoms_like_it_with_itself": 1, "bond_lengths_ang": {"Ge": [2.24], "species Hf": [2.42]}, "hydrogen_bonds": ["accepted from S, 2.60 Å from the H"], "height_over_the_clean_face's_outermost_heavy_atom_ang": -0.1, "binding_energy_eV": {"r²SCAN": 166.25, "HSE06": 166.27, "PBEsol": 166.32}, "in_r²SCAN": {"bader_charge_without_and_with_the_hole_e": [-0.89, -0.56], "correction_for_the_hole's_images_already_included_eV": 2.62}}], "agreement_of_the_functionals": {"shifts_whose_sign_they_agree_on": 3, "shifts_whose_sign_they_disagree_on": 0, "their_mean_span": "0.03 eV, or 1% of the shifts' mean size"}, "clean_face's_top_atoms'_binding_energies_in_r²SCAN_eV": ["S bonded to H and Ge, 0.1 Å deep: 167.14"], "structure": {"about": "In Å, with z along the outward normal. The atoms with lines are numbered, and the rest of the species and the slab's nearest atoms follow.", "cell_ang": [[11.313, 0.0, 0.0], [0.0, 11.313, 0.0], [0.0, 0.0, 25.0]], "atoms": ["Hf1 0.00 0.00 0.00", "Cl2 1.47 -1.88 -0.01", "Cl3 -0.32 0.49 2.22", "S4 -1.58 -2.07 -0.68", "S5 1.69 1.54 -0.77", "Cl -1.76 1.19 -1.10", "H -2.74 -1.45 -0.97", "Ge 1.97 0.67 -2.82", "Ge -0.91 -2.29 -2.90", "H 3.57 3.30 -0.42", "H -4.62 1.38 -1.36", "H 1.16 -4.46 -1.40", "H 4.14 -1.47 -1.38", "H -1.63 4.24 -1.36", "Ge -2.99 2.68 -4.05", "S -4.42 -4.24 -0.85"]}, "run_times": ["the ground state of a slab in VASP, in PBEsol and then r²SCAN, with its answer to a field (87 atoms): 1,634 s on 16 vCPUs (AMD EPYC).", "the ground state of a slab in VASP, in PBEsol and then r²SCAN and then HSE06 (87 atoms): 3,033 s on 16 vCPUs (Intel Xeon).", "a core hole of a slab in VASP, in PBEsol and then r²SCAN, 5 runs (87 atoms): 696 to 968 s each on 16 vCPUs (AMD EPYC).", "a core hole of a slab in VASP, in PBEsol and then r²SCAN and then HSE06, 5 runs (87 atoms): 1,669 to 2,491 s each on 16 vCPUs (AMD EPYC, Intel Xeon)."]}